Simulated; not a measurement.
{"formula": "YInVCl6", "space_group": "P-31c", "property": "relaxed structure and formation energy", "method": {"name": "r²SCAN+U+rVV10 (U = 1 eV on V)", "program": "dft", "known_error": "On oxides and halides with a U in our tests, it missed measured formation enthalpies by 0.03 eV per atom and volumes by 2% on average. Its competing phases and elements may have used any of our builds. Put on one zero, their energies agreed within 0.13 meV per atom in nine of ten, but about one magnetic run in fifty ended in another state."}, "notes": ["A learned potential took the relaxation's first steps, and DFT finished it. No distortion of lower symmetry was looked for, except any that an order of spins or orbitals brings, so the crystal may be unstable against one.", "The hull is built from a list of measured and predicted phases of these elements, in the same method. Most of those were relaxed by a learned potential and then loosely by DFT, which in a few left the potential's cell as it was.", "The energies of the metals with a U, and of O₂, F₂ and Cl₂, each have a shift that is fitted to measured formation enthalpies.", "Our list of phases has no other structure of this formula, so none was compared.", "In our tests on five chlorides and bromides, the gap in r²SCAN with a U was up to 1.5 eV too narrow.", "r²SCAN+U+rVV10 can choose the wrong magnetic order, or give one to a crystal that really has none."], "caution": "Some of these results are doubtful; see the notes after them.", "structure": {"cell": {"a": 6.641, "c": 13.663}, "sites": [["Y", "2c", "1/3", "2/3", 0.25], ["In", "2b", 0, 0, 0], ["V", "2d", "2/3", "1/3", 0.25], ["Cl", "12i", 0.0157, 0.3756, 0.6424]], "relaxed_in": "r²SCAN+U+rVV10 (U = 1 eV on V)", "before_relaxation": {"source": "a calculated one from the Alexandria database", "space_group": "P-31c", "cell": {"a": 6.651, "c": 14.319}, "sites": [["Y", "2c", "1/3", "2/3", 0.25], ["In", "2b", 0, 0, 0], ["V", "2d", "2/3", "1/3", 0.25], ["Cl", "12i", 0.0188, 0.3751, 0.6473]]}}, "values": {"formation_energy_eV_per_atom": -1.887, "energy_above_hull_meV_per_atom": 40, "band_gap_eV": 3.03, "gap_is_direct": false, "least_direct_gap_eV": 3.05, "density_g_per_cm3": 2.97, "volume_Å3_per_atom": 29.0, "magnetic_order": "antiferromagnetic", "kind_of_order_is_decided_in_this_method": false, "net_moment_μB_per_formula_unit": 0.0, "dimensions_of_bonding": 3, "is_polar": false, "nearest_neighbours_Å": {"V–Cl": 2.5, "Y–Cl": 2.64, "In–Cl": 3.12}, "neighbours": {"Y": "6 Cl at 2.64 Å [YCl₆ octahedron, angles 81 to 96°]", "In": "6 Cl at 3.12 Å [InCl₆ octahedron, angles 85 to 95°]", "V": "6 Cl at 2.50 Å [VCl₆ octahedron, angles 86 to 96°]", "Cl": "1 V at 2.50 Å, 1 Y at 2.64 Å and 1 In at 3.12 Å"}, "shortest_distances_of_other_pairs_Å": {"Y–V": 3.83}, "lowest_mixture_of_other_formulas": [{"formula": "Y2InCl7", "space_group": "Pnma", "share_of_atoms": 0.37, "formation_energy_eV_per_atom": -2.297, "structure_is_from": "the Materials Project"}, {"formula": "VCl2", "space_group": "P-3m1", "share_of_atoms": 0.333, "formation_energy_eV_per_atom": -1.623, "structure_is_from": "the Materials Project"}, {"formula": "YIn2Cl5", "space_group": "Pnma", "share_of_atoms": 0.296, "formation_energy_eV_per_atom": -1.806, "structure_is_by_analogy": true}], "energy_above_that_mixture_meV_per_atom": 40}, "notes_on_the_results": {"notes": ["The lowest orders that were compared lie within 1 meV per magnetic atom of each other, so in this method the crystal would order only below about 10 K, if at all, unless other pairs of spins couple more strongly.", "Through its 6 Cl, Y shares edges with 3 V, and corners with 6 In. Through its 6 Cl, In shares corners with 6 Y and 6 V. Through its 6 Cl, V shares edges with 3 Y, and corners with 6 In.", "The formation energy is relative to hcp Y (ferromagnetic in r²SCAN+rVV10, unlike the real metal; the moments lower that metal by about 40 meV per Y atom), fcc In, V's fitted energy and Cl₂'s fitted energy.", "The magnetic order is undecided, since the lowest states are too close to rank with confidence.", "The gap depends on the order: in r²SCAN+U+rVV10 and on the same k-points, another state, with a net moment of 3.0 μB per formula unit, has a gap that is 0.17 eV narrower.", "Occupations of the d shells' natural orbitals, out of 1 for each spin, with U = 1 eV on V: V, majority 0.99 × 2, 0.98, 0.16 × 2 and minority 0.13 × 2, 0.03 × 3.", "The band gap is indirect, from a point near k = (0.32, 0.32, 0.03) to a point near k = (0.33, 0.33, 0.44). At their nearest, the two edges' k-points lie 0.19 Å⁻¹ apart. The least direct gap lies at a point near k = (0.33, 0.33, 0.44). Here k is in the reciprocal axes of the conventional cell."]}, "run_times": {"relaxation_and_ground_state": ["The learned potential PET-OMat, first guess at the structure, which DFT may not use (18 atoms): 10 s on 4 vCPUs (Intel Xeon).", "r²SCAN+U+rVV10 single point, 3 runs (18 atoms, 32 k-points, spin-polarised): from 23 s (light settings) to 30 s on 4 vCPUs (Intel Xeon), summing to 81 s.", "r²SCAN+U+rVV10 single point, 4 runs (36 atoms, 16 k-points, spin-polarised, light settings): 11 to 36 s each on 16 vCPUs, summing to 1.7 min.", "r²SCAN+U+rVV10 relaxation, 3 runs (18 atoms, spin-polarised): from 25 s (108 k-points, 2 steps) to 31 s (32 k-points, 7 steps) on 16 vCPUs (Intel Xeon), summing to 85 s.", "r²SCAN+U+rVV10 single point (18 atoms, 32 k-points, light settings): 37 s on 4 vCPUs (Intel Xeon).", "r²SCAN+U+rVV10 single point with band energies, 3 runs (18 atoms, 108 k-points, spin-polarised): from 44 s (bands at 40 k-points) to 1.7 min (bands at 55 k-points) on 16 vCPUs (Intel Xeon), summing to 3.5 min.", "Together these used 1.9 vCPU-hours."]}}